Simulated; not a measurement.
{"material": "rutile TiO₂ with 7 Ge for Ti in 8 formula units, with its cations in a quasi-random order, stress-free", "wanted": "its permittivity, soft modes and gap, as a capacitor's dielectric", "series": ["rutile TiO₂ with 7 M for Ti in 8 formula units, with its cations in a quasi-random order, stress-free: M changes", "rutile TiO₂ with n times 1 Ge for Ti, with its cations in a quasi-random order, stress-free: the share changes"], "method": "Plane-wave PAW DFT in VASP 6.6.1 (a patched build, r10), at 0 K and without spin, in a neutral periodic cell, TiGe₇O₁₆. It has a cutoff of 600 eV, mostly the GW potentials, a correction for Pulay stress, and 16 k-points, moved a quarter of a step off Γ. Its cations' order is the one in that cell whose pair correlations are nearest to a random alloy's. The learned potential PET-MAD searched for distortions from 34 shaken starts, and PBEsol relaxed its lowest minimum. Each functional relaxed the atoms and the lattice itself, and went on downhill wherever a vibration at Γ was unstable, alone or with a strain, whose stiffness was taken from the learned potential. So only distortions with this cell's period were tried. Force constants are by central differences: along all 69 directions in PBEsol, and along the soft and polar ones (7 in r²SCAN+rVV10 and 7 in the LDA) in the others, with PBEsol's between the rest. Optical permittivities and Born charges are by perturbation theory, which VASP doesn't have for meta-GGAs. So each permittivity that is labelled r²SCAN+rVV10 has that functional's structure and forces, but PBEsol's optical part and Born charges on that structure. For fields of 1 MV/cm, the atoms are relaxed at fixed strain under the field's forces on their zero-field Born charges, with the symmetry that the field leaves. Gaps are on a finer mesh through Γ. A hybrid's is for the r²SCAN+rVV10 structure, as PBEsol's gap there plus the hybrid's change from it on a coarse mesh. The dielectric-dependent hybrid is PBE0 with its share of exact exchange set to 1 over PBEsol's mean optical permittivity there. In r²SCAN+rVV10 the force on an atom of Ge has a numerical ripple as it crosses the real-space grid. That was measured by sliding the whole crystal rigidly, at one k-point, and taken off the force constants, though some of it remains in the structure and in the values in a field. ", "definitions": "Permittivities are relative and at fixed strain, for one domain with classical ions at 0 K, and have no part from moving walls, hopping defects or carriers. a, b and c are the conventional axes of the ideal rutile structure, as this cell deforms them. Where it shears them, values along a, b and c are along the three perpendicular directions that lie nearest to them. A mean is a third of the trace. A numerical range is for every force constant being 0.1 eV/Å² stiffer or softer, and a permittivity is given as over a value where a direction that carries a dipole is too flat to resolve. The permittivity between two fields is the change in electric displacement over the change in field, each applied to the relaxed cell. An axis's soft mode is the lowest transverse vibration that gives at least a tenth of the ions' permittivity along it, or else the one that gives most. Where several give about a tenth, a slight change in the forces can change which that is. A negative frequency is an imaginary one. A polar distortion is one that allows a polarisation which the ions on their ideal sites wouldn't, and may be only a dopant's off-centring. Shifts are from the nearest ideal sites, less the anions' mean shift. Their polarisation has no part from the electrons, and includes that of the atoms that move around a dopant or vacancy, which isn't ferroelectricity. Space groups hold within 0.012 Å, and coordinations are Hoppe's effective ones. A cell's framework is the bonds of the cations on Ti's sites, up to 1.3 times each one's mean length. The cell counts as its phase while it keeps most of the ideal framework's bonds, gains few others, and keeps roughly its shape, so it may be tilted, distorted, or rebuilt around a dopant.", "known_errors": ["Against measurements, where the first method is judged by marks that were set beforehand. In these checks alone, a cell with any polar distortion counts as having a 1/ε of 0, since none of the measured crystals is ferroelectric.", "1/ε of rutile, anatase, SnO₂ and GeO₂ at room temperature, in r²SCAN+rVV10, PBEsol and the LDA: 7 values are off by a mean 27%, 31% and 21%, or with signs −23%, −31% and −19% (mark 20%). That misses.", "1/ε of rutile, titanates and BaZrO₃ under 50 K, in r²SCAN+rVV10, PBEsol and the LDA: 6 values are off by a mean 32%, 49% and 31%, or with signs −27%, −49% and −2.7% (mark 20%). That misses.", "1/ε between undoped oxides or their axes, in r²SCAN+rVV10, PBEsol and the LDA: 20 changes are off by 23%, 24% and 26% of their mean size (mark 50%); the sign is right in 20, 20 and 20 of 20 (mark 80%). That passes. Scored again afterwards, with each polar cell's own permittivity: 20 changes are off by 24%, 26% and 26% of their mean size; the sign is right in 20, 19 and 20 of 20.", "1/ε with doping or alloying, in rutile, perovskites and MgO, where Al in rutile has only a sign, in r²SCAN+rVV10, PBEsol and the LDA: 7 changes are off by 132%, 122% and 136% of their mean size (mark 50%); the sign is right in 8, 5 and 7 of 10 (mark 80%). That misses. Scored again afterwards, with each polar cell's own permittivity: 7 changes are off by 62%, 72% and 63% of their mean size; the sign is right in 8, 6 and 7 of 10.", "SrTiO₃'s permittivity between ±1 MV/cm at room temperature, from a fit that is probably extrapolated, and which of two directions in rutile a field lowers more, in r²SCAN+rVV10, PBEsol and the LDA: 1 value is off by 39%, 54% and 17%, or with signs 39%, 54% and 17% (mark 30%); the sign is right in 1, 1 and 1 of 1 (mark 100%). That misses.", "Undoped oxides' soft modes at room temperature, in r²SCAN+rVV10, PBEsol and the LDA: 11 values are off by a mean 17%, 27% and 15%, or with signs −14%, −27% and −9% (mark 15%). That misses.", "Undoped oxides' lattice constants at room temperature, in r²SCAN+rVV10, PBEsol and the LDA: 12 values are off by a mean 0.2%, 0.3% and 1.2%, or with signs −0.2%, −0.3% and −1.2% (mark 0.5%). That passes.", "Undoped oxides' optical permittivity, which for the first method is PBEsol's on its structure, in r²SCAN+rVV10, PBEsol and the LDA: 7 values are off by a mean 15%, 16% and 15%, or with signs 15%, 16% and 15% (mark 10%). That misses.", "Undoped oxides' gaps, mostly optical ones, in HSE06, the dielectric-dependent hybrid, r²SCAN+rVV10, PBEsol and the LDA: 18 values are off by a mean 8%, 6%, 29%, 42% and 40%, or with signs −2.6%, 3.0%, −29%, −42% and −40% (mark 10%); 11 changes are off by 38%, 20%, 38%, 48% and 43% of their mean size (mark 50%); the sign is right in 10, 11, 10, 9 and 10 of 11 (mark 80%). That passes.", "Undoped rutile TiO₂ is much too soft here. Its permittivity in r²SCAN+rVV10 is about 270 along a and 440 along c, against a measured 90 and 167 at room temperature, and 115 and 251 at 4 K (Samara and Peercy). So it probably turns polar too readily with strain or dopants. In PBEsol even the stress-free crystal distorts, by its vibration at (½, ½, ¼), which the real one doesn't.", "A ferroelectric cell's permittivity is that of one frozen domain. So a dopant or strain that makes it more polar can lower it here, and yet raise it at room temperature, by bringing the Curie point nearer. No such permittivity has a check against measurements.", "A finer k-mesh moved a soft mode's force constant by up to 0.1 eV/Å² in rutile, anatase and SrTiO₃, which is about 3% of a permittivity of 100, and 30% of one of 1,000. Equivalent axes can differ by as much. Four cases were repeated whole on finer meshes, which moved their gaps by under 1%.", "In the first 63 repeats in Quantum ESPRESSO, with other potentials, PBEsol's 1/ε differed by a median 3%. Soft crystals differed more: KTaO₃'s permittivity was about 330 here and 2,500 there, and BaO's 109 and 75.", "A doped cell is one arrangement, and not an average over them. So the arrangement, and the cell's shape, can decide the sign of a change, and of a trend with the share.", "The learned potential slightly favours polar forms. Of the first 135 cells that were searched again from another seed, two ended lower, by 1 and 4 meV per formula unit. "], "static_permittivity_along_a_b_c": {"r²SCAN+rVV10": [18.8, 18.8, 13.7], "PBEsol": [22.3, 22.3, 14.6], "LDA": [19.9, 19.9, 13.9]}, "mean_static_permittivity": {"r²SCAN+rVV10": 17.1, "PBEsol": 19.7, "LDA": 17.9}, "principal_static_permittivities": {"r²SCAN+rVV10": [13.7, 17.6, 19.9], "PBEsol": [14.6, 19.6, 25.0], "LDA": [13.9, 17.8, 22.0]}, "optical_permittivity_along_a_b_c": {"PBEsol on the r²SCAN+rVV10 structure": [4.59, 4.59, 5.06], "PBEsol": [4.64, 4.64, 5.11], "LDA": [4.52, 4.52, 4.99]}, "along b (the most polarisable axis in PBEsol)": {"static_permittivity's_numerical_range": {"r²SCAN+rVV10": [18.6, 19.0], "PBEsol": [21.9, 22.7], "LDA": [19.6, 20.2]}, "permittivity_between_fields_of_±1_MV_per_cm": {"r²SCAN+rVV10": 18.5, "PBEsol": 22.3, "LDA": 19.9}, "polarisation_gained_in_each_field_uC_per_cm2": {"r²SCAN+rVV10": [1.55, 1.55], "PBEsol": [1.88, 1.88], "LDA": [1.67, 1.67]}, "energy_stored_in_each_field_J_per_cm3": {"r²SCAN+rVV10": [0.77, 0.77], "PBEsol": [0.94, 0.94], "LDA": [0.83, 0.83]}}, "soft_mode_along_a_b_c_per_cm": {"r²SCAN+rVV10": [110, 110, 470], "PBEsol": [93, 93, 448], "LDA": [98, 98, 464]}, "its_share_of_the_ions'_permittivity": {"r²SCAN+rVV10": [0.14, 0.14, 0.94], "PBEsol": [0.19, 0.19, 0.94], "LDA": [0.18, 0.18, 0.94]}, "the_cell's_lowest_and_highest_optical_vibration_per_cm": {"PBEsol": [93, 827]}, "gap_eV": {"r²SCAN+rVV10": 2.4, "PBEsol": 1.87, "LDA": 1.86, "HSE06": 3.86, "dielectric-dependent hybrid": 4.2}, "dielectric-dependent_hybrid's_share_of_exact_exchange": 0.211, "space_group": {"r²SCAN+rVV10": "Immm", "PBEsol": "Immm", "LDA": "Immm"}, "a_b_c_A": {"r²SCAN+rVV10": [4.428, 4.428, 2.887], "PBEsol": [4.449, 4.449, 2.894], "LDA": [4.405, 4.405, 2.877]}, "angles_deg": {"r²SCAN+rVV10": [90.0, 90.0, 89.8], "PBEsol": [90.0, 90.0, 89.8], "LDA": [90.0, 90.0, 89.8]}, "volume_per_formula_unit_A3": {"r²SCAN+rVV10": 28.3, "PBEsol": 28.65, "LDA": 27.92}, "mean_polar_shift_of_Ti_along_a_b_c_A": {"r²SCAN+rVV10": [0.0, 0.0, 0.0], "PBEsol": [0.0, 0.0, 0.0], "LDA": [0.0, 0.0, 0.0]}, "what_explains_them_in_r²SCAN+rVV10": {"by_element": {"Ge": {"mean_bond_A": 1.891, "shortest_bond_A": 1.873, "coordination": 6.0, "largest_shift_A": 0.02, "mean_PBEsol_born_charge_along_a_b_c_e": [4.22, 4.22, 4.56]}, "Ti": {"mean_bond_A": 1.935, "shortest_bond_A": 1.934, "coordination": 6.0, "largest_shift_A": 0.0, "mean_PBEsol_born_charge_along_a_b_c_e": [5.39, 5.39, 6.28]}, "O": {"largest_shift_A": 0.05, "mean_PBEsol_born_charge_along_a_b_c_e": [-2.18, -2.18, -2.39]}}, "framework's_bonds": {"ideal": 48, "lost": 0, "new": 0}, "valence_edge": {"over_the_mean_potential_at_the_oxygen_cores_eV": 123.15, "elements'_shares": {"O": 1.0}}, "conduction_edge": {"over_the_mean_potential_at_the_oxygen_cores_eV": 125.55, "elements'_shares": {"Ti": 0.8, "Ge": 0.13, "O": 0.07}}}, "changes": {"from": "rutile TiO₂, stress-free", "1000 over the mean static permittivity": {"r²SCAN+rVV10": 55.4, "PBEsol": 48.6, "LDA": 51.7, "methods_agree_on_the_sign": "yes"}, "the permittivity between fields of ±1 MV/cm along the most polarisable axis": {"r²SCAN+rVV10": -285.5, "PBEsol": -392.7, "LDA": -252.1, "methods_agree_on_the_sign": "yes"}, "the gap, in eV": {"r²SCAN+rVV10": 0.19, "PBEsol": 0.0, "LDA": 0.02, "HSE06": 0.46, "dielectric-dependent hybrid": 1.2, "methods_agree_on_the_sign": "too close to tell"}}, "r²SCAN+rVV10_structure": {"cell_A": [[4.434, 4.434, 0.0], [4.421, -4.421, 0.0], [-4.428, -0.006, -5.775]], "fractional_positions": {"Ge": "0.3762 0.8762 0.7524; 0.1238 0.6238 0.2476; 0.8748 0.3748 0.7496; 0.6252 0.1252 0.2504; 0.9985 0.9985 0.9970; 0.7500 0.7500 0.5000; 0.5015 0.5015 0.0030", "Ti": "0.2500 0.2500 0.5000", "O": "0.3788 0.1814 0.7577; 0.3788 0.5763 0.7577; 0.0569 0.7500 0.5000; 0.4431 0.7500 0.5000; 0.1212 0.3186 0.2423; 0.1212 0.9237 0.2423; 0.1938 0.4989 0.9978; 0.8742 0.0681 0.7483; 0.8742 0.6803 0.7483; 0.5593 0.2500 0.5000; 0.9407 0.2500 0.5000; 0.6258 0.4319 0.2517; 0.3062 0.0011 0.0022; 0.6960 0.0011 0.0022; 0.6258 0.8197 0.2517; 0.8040 0.4989 0.9978"}}, "run_times": ["a search with the learned potential PET-MAD, 6 runs (24 atoms): 45 to 71 s each on 16 vCPUs (AMD EPYC).", "PBEsol relaxation in VASP, 14 runs (24 atoms): 69 to 577 s each on 16 vCPUs (AMD EPYC, Intel Xeon).", "PBEsol forces on displaced atoms in VASP, 13 runs (24 atoms): 456 to 1,343 s each on 16 vCPUs (AMD EPYC, Intel Xeon).", "r²SCAN+rVV10 relaxation in VASP, 8 runs (24 atoms): 423 to 1,492 s each on 16 vCPUs (AMD EPYC, Intel Xeon).", "PBEsol permittivity and Born charges by perturbation theory in VASP, 5 runs (24 atoms): 782 to 1,795 s each on 16 vCPUs (AMD EPYC, Intel Xeon).", "r²SCAN+rVV10 forces on displaced atoms in VASP, 9 runs (24 atoms): 564 to 1,061 s each on 16 vCPUs (AMD EPYC, Intel Xeon).", "r²SCAN+rVV10 forces on a crystal that slides across the grid in VASP, 8 runs (24 atoms): 154 to 951 s each on 16 vCPUs (AMD EPYC, Intel Xeon).", "r²SCAN+rVV10 relaxation under constant forces in VASP (24 atoms): 867 s on 16 vCPUs (Intel Xeon).", "r²SCAN+rVV10 levels on a fine mesh in VASP (24 atoms): 450 s on 16 vCPUs (AMD EPYC).", "PBEsol relaxation under constant forces in VASP (24 atoms): 256 s on 16 vCPUs (AMD EPYC).", "PBEsol levels on a fine mesh in VASP, 7 runs (24 atoms): 126 to 305 s each on 16 vCPUs (AMD EPYC, Intel Xeon).", "LDA relaxation in VASP, 6 runs (24 atoms): 76 to 877 s each on 16 vCPUs (AMD EPYC, Intel Xeon).", "LDA forces on displaced atoms in VASP, 5 runs (24 atoms): 121 to 760 s each on 16 vCPUs (AMD EPYC, Intel Xeon).", "LDA permittivity and Born charges by perturbation theory in VASP (24 atoms): 1,453 s on 16 vCPUs (AMD EPYC).", "LDA relaxation under constant forces in VASP (24 atoms): 184 s on 16 vCPUs (AMD EPYC).", "LDA levels on a fine mesh in VASP (24 atoms): 129 s on 16 vCPUs (Intel Xeon).", "HSE06 single point in VASP, 6 runs (24 atoms): 557 to 921 s each on 32 vCPUs (AMD EPYC, Intel Xeon).", "dielectric-dependent hybrid single point in VASP (24 atoms): 680 s on 32 vCPUs (AMD EPYC)."]}